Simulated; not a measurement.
{"formula": "Zr2TaZn", "space_group": "Pmmm", "property": "Bader charges", "method": {"name": "r²SCAN, with Bader's analysis of the density", "program": "our DFT code", "known_error": "In our tests on over 100 crystals, our DFT code's and VASP's mean charges of an element differed by 0.01 e in the median, and by about 0.3 e at most, in perchlorates, where our DFT code's match a calculation with all the electrons."}, "notes": ["A Bader charge is not an oxidation state: in a salt it's usually smaller, and in an alloy it also counts how the atoms share the space.", "Our own script averages the atoms' charges, and gives any maximum of the density on a bond between two like atoms of a non-metal or metalloid to those atoms.", "Electrons between the atoms, as in an electride, count as an atom's unless the density has a maximum there.", "The values leave out spin–orbit coupling."], "values": {"mean_charges_e": {"Zr": 0.96, "Ta": -0.88, "Zn": -1.04}, "mean_basin_volumes_Å3": {"Zr": 16.7, "Ta": 24.3, "Zn": 20.3}}, "structure": {"cell": {"a": 3.121, "b": 3.729, "c": 6.692}, "sites": [["Zr", "2q", 0, 0, 0.2564], ["Ta", "1f", 0.5, 0.5, 0], ["Zn", "1h", 0.5, 0.5, 0.5]], "relaxed_in": "r²SCAN", "starting_structure": "a calculated one from the Alexandria database"}, "ground_state": {"method": "r²SCAN", "program": "our DFT code", "energy_above_hull_meV_per_atom": 81, "magnetic_order": "none"}, "run_times": {"this_property": ["Our DFT code, r²SCAN single point with Bader charges (4 atoms, 2,730 k-points): 50 s on 4 vCPUs (Intel Xeon)."]}}